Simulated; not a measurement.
{"formula": "TiCoIrSn", "space_group": "F-43m", "property": "band gap and magnetic moments under pressure", "method": {"name": "r²SCAN, from cells of slightly less and more volume with the shape and atoms relaxed, at 0 K", "program": "dft", "known_error": "In our tests of r²SCAN on nine mostly stiff crystals without moments, the gap's dE/d ln V was on average 1.0 eV from the measured one and its dE/dP 7 meV per GPa, though a soft crystal's error per GPa can be many times that, and those tests say nothing of a magnet's slopes."}, "notes": ["The slopes leave out spin–orbit coupling, which can change them.", "The remaining notes are on the crystal's structure and ground state.", "r²SCAN puts the magnetic metals Cr, Fe and Co too low in energy beside many of their compounds, so one that has been made can seem unstable, most of all where that element is among its competing phases.", "r²SCAN can choose the wrong magnetic order, or give one to a crystal that really has none."], "caution": "Some of these results are doubtful; see the notes after them.", "structure": {"cell": {"a": 6.241}, "sites": [["Ti", "4a", 0, 0, 0], ["Co", "4c", 0.25, 0.25, 0.25], ["Ir", "4d", 0.75, 0.75, 0.75], ["Sn", "4b", 0.5, 0.5, 0.5]], "relaxed_in": "r²SCAN", "starting_structure": "a calculated one from the Alexandria database"}, "values": {"gap_slope_with_pressure_meV_per_GPa": 2.4, "gap_slope_with_log_volume_eV": -0.47, "least_direct_gap_slope_with_log_volume_eV": -0.25, "log_moment_slope_with_log_volume": 0.15, "hydrostatic_bulk_modulus_GPa": 195}, "ground_state": {"method": "r²SCAN", "program": "dft", "energy_above_hull_meV_per_atom": 1, "band_gap_eV": 0.27, "band_gap_with_spin_orbit_eV": 0.32, "magnetic_order": "ferromagnetic"}, "notes_on_the_results": {"notes": ["With 1% less and more volume (steps of 0.01 in ln V), and the shape and atoms relaxed, in the same magnetic order, the pressure changes by +2.00 and −1.91 GPa, which is a bulk modulus of 195 GPa.", "The r²SCAN gap changes by +5 meV when squeezed and by −5 meV when stretched, so dE/d ln V is −0.47 eV and dE/dP is 2.4 meV per GPa.", "The least direct gap changes by +2 meV when squeezed and by −3 meV when stretched, so its dE/d ln V is −0.25 eV and its dE/dP is 1.3 meV per GPa.", "The integral of the spin density's size, which is 0.56 μB per atom, changes by −0.15% when squeezed and by +0.15% when stretched, so d ln m/d ln V is 0.15. The net moment doesn't change.", "A slope of under 1 eV in the volume is within the method's error, so even its sign is unsure.", "The remaining notes are on the crystal's structure and ground state.", "The crystal's relaxation moved far from the starting structure.", "The crystal's relaxation began in space group I-4m2 with 4 atoms in the primitive cell, and ended within 0.03 Å of the higher symmetry of space group F-43m.", "Calculated moments can open a gap as narrow as this crystal's in one that is really a metal, as r²SCAN's do in TaSe₂, though a real gap may also be wider."]}, "run_times": {"this_property": ["r²SCAN relaxation in a fixed cell, 5 runs (4 atoms, 600 k-points, spin-polarised, 1 step): 18 to 24 s each on 4 vCPUs (Intel Xeon), summing to 1.8 min.", "r²SCAN single point with band energies, 3 runs (4 atoms, 600 k-points, bands at 165 k-points, spin-polarised): 30 to 35 s each on 4 vCPUs (Intel Xeon), summing to 98 s.", "Together these used 14 vCPU-minutes."]}}